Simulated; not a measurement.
{"formula": "HfMn4Al", "space_group": "F-43m", "property": "relaxed structure and formation energy", "method": {"name": "r²SCAN", "program": "dft", "known_error": "On magnetic metals in our tests, it missed measured formation enthalpies by 0.08 eV per atom and volumes by 2% on average. Its competing phases and elements may have used any of our builds. Put on one zero, their energies agreed within 0.13 meV per atom in nine of ten, but about one magnetic run in fifty ended in another state."}, "notes": ["A learned potential took the relaxation's first steps, and DFT finished it. No distortion of lower symmetry was looked for, except any that an order of spins or orbitals brings, so the crystal may be unstable against one.", "The values with spin–orbit coupling rest on a further run, with no atom moved and the spins started along c. All the others leave it out.", "The hull is built from a list of measured and predicted phases of these elements, in the same method. Most of those were relaxed by a learned potential and then loosely by DFT, which in a few left the potential's cell as it was.", "In our tests the cohesive energies of 22 transition metals missed by 0.4 eV per atom on average, and a compound carries its elements' errors in proportion.", "The states at the Fermi level are averaged over about 0.1 eV.", "The formation energy is relative to hcp Hf, antiferromagnetic δ-Mn (lower in r²SCAN than its usual form) and fcc Al.", "Our list of phases has no other structure of this formula, so none was compared.", "r²SCAN can give a metal moments that are too large, or that the real one lacks, and can choose the wrong order."], "caution": "Some of these results are doubtful; see the notes after them.", "structure": {"cell": {"a": 7.009}, "sites": [["Hf", "4a", 0, 0, 0], ["Mn", "16e", 0.6234, 0.6234, 0.6234], ["Al", "4c", 0.25, 0.25, 0.25]], "relaxed_in": "r²SCAN", "before_relaxation": {"source": "a calculated one from the Alexandria database", "space_group": "F-43m", "cell": {"a": 6.805}, "sites": [["Hf", "4a", 0, 0, 0], ["Mn", "16e", 0.6239, 0.6239, 0.6239], ["Al", "4c", 0.25, 0.25, 0.25]]}}, "values": {"formation_energy_eV_per_atom": -0.138, "energy_above_hull_meV_per_atom": 76, "cohesive_energy_eV_per_atom": 3.95, "band_gap_eV": 0.0, "states_at_fermi_level_per_eV_per_atom": 0.6, "unenhanced_sommerfeld_coefficient_mJ_per_K2_per_mol_of_atoms": 1.41, "density_g_per_cm3": 8.2, "volume_Å3_per_atom": 14.35, "magnetic_order": "antiferromagnetic", "kind_of_order_is_decided_in_this_method": true, "net_moment_μB_per_formula_unit": 0.0, "formation_energy_with_spin_orbit_eV_per_atom": -0.14, "band_gap_with_spin_orbit_eV": 0.0, "states_at_fermi_level_with_spin_orbit_per_eV_per_atom": 0.6, "dimensions_of_bonding": 3, "is_polar": false, "nearest_neighbours_Å": {"Mn–Mn": 2.45, "Mn–Al": 2.9, "Hf–Mn": 2.91}, "neighbours": {"Hf": "12 Mn at 2.91 Å and 4 Al at 3.03 Å", "Mn": "6 Mn (3 at 2.45 and 3 at 2.51 Å), 3 Al at 2.90 Å and 3 Hf at 2.91 Å [icosahedron]", "Al": "12 Mn at 2.90 Å and 4 Hf at 3.03 Å"}, "lowest_mixture_of_other_formulas": [{"formula": "Mn3Al", "space_group": "I4/mmm", "share_of_atoms": 0.5, "formation_energy_eV_per_atom": -0.186, "structure_is_from": "our own calculations"}, {"formula": "HfMn2", "space_group": "P6_3/mmc", "share_of_atoms": 0.417, "formation_energy_eV_per_atom": -0.192, "structure_is_from": "the Materials Project"}, {"formula": "Hf2MnAl3", "space_group": "P6_3/mmc", "share_of_atoms": 0.083, "formation_energy_eV_per_atom": -0.489, "structure_is_from": "Alexandria"}], "energy_above_that_mixture_meV_per_atom": 76}, "notes_on_the_results": {"notes": ["In its magnetic order, a distortion strains the crystal by up to 1.0% and shifts atoms by up to 0.03 Å, which is averaged out in the structure that is given."]}, "run_times": {"relaxation_and_ground_state": ["The learned potential PET-OMat, first guess at the structure, which DFT may not use (6 atoms): 7 s on 4 vCPUs (AMD EPYC).", "r²SCAN single point, 20 runs: from 5 s (6 atoms, 5×5×5 k-mesh, spin-polarised) to 42 s (12 atoms, 256 k-points, spin-polarised, light settings) on 4 vCPUs (AMD EPYC), summing to 6.8 min.", "r²SCAN single point, 3 runs (12 atoms, spin-polarised): from 14 s (256 k-points, light settings) to 20 s (490 k-points) on 16 vCPUs (AMD EPYC), summing to 48 s.", "r²SCAN relaxation, 2 runs (6 atoms, spin-polarised): 20 s (8×8×8 k-mesh, 5 steps) and 22 s (432 k-points, 6 steps) on 4 vCPUs (AMD EPYC).", "r²SCAN relaxation, 2 runs (spin-polarised, 7 steps): 15 s (6 atoms, 8×8×8 k-mesh) and 24 s (12 atoms, 256 k-points) on 16 vCPUs (AMD EPYC).", "r²SCAN single point, 2 runs (6 atoms, 8×8×8 k-mesh, spin-polarised, light settings): 21 to 82 s each on 4 vCPUs (AMD EPYC).", "r²SCAN single point with band energies (12 atoms, 490 k-points, bands at 144 k-points, spin-polarised): 33 s on 16 vCPUs (AMD EPYC).", "r²SCAN single point with density of states (12 atoms, 108 k-points, 864-point k-mesh for the density of states, spin-polarised): 18 s on 16 vCPUs (AMD EPYC).", "r²SCAN+SOC single point with density of states (12 atoms, 108 k-points, 864-point k-mesh for the density of states): 29 s on 16 vCPUs (AMD EPYC).", "Together these used 82 vCPU-minutes."]}}